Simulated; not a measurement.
{"formula": "YCuO2", "space_group": "R-3m", "property": "dielectric response", "method": {"name": "r²SCAN perturbation theory, at 0 K", "program": "dft", "known_error": "In our tests against measurements, in r²SCAN, electronic permittivities under 5, in transition metals' compounds, were typically 10% off (4 crystals), and static ones under 20 were 4% off (85, mostly measured at room temperature)."}, "notes": ["Our six compounds of Cu had electronic permittivities 15 to 38% too high.", "The indices and the reflectance, at normal incidence, hold well below the gap and above the vibrations, and the polarisability is by Clausius and Mossotti's relation. A single permittivity is a mean over directions, and the single index and the reflectance follow from the mean electronic permittivity. The principal indices are listed lowest first, and the birefringence is their spread.", "Tensors have x along a and y in the plane of a and b, and a Born tensor is that of the atom at its site's listed position, with a row for each direction of the field.", "The listed frequencies are harmonic, at Γ and transverse, with each degenerate set given once. Stability away from Γ wasn't calculated.", "The remaining notes are on the crystal's structure and ground state.", "r²SCAN binds monovalent Cu in oxides too weakly against divalent Cu and the metal, by about 0.1 eV for each Cu atom in our test against measurement. So it makes Cu₂O unstable against CuO and Cu, though the real one is stable.", "r²SCAN puts Cu's and Ag's filled d levels too high, so such a compound's gap is typically 0.8 to 1.5 eV too narrow, and can close."], "values": {"static_permittivity": 10.3, "electronic_permittivity": 4.63, "ionic_permittivity": 5.71, "refractive_index": 2.15, "principal_refractive_indices": [2.046, 2.203, 2.203], "birefringence": 0.157, "reflectance_below_the_gap": 0.134, "electronic_polarisability_Å3_per_formula_unit": 8.01, "static_permittivity_tensor": [[11.7, 0, 0], [0, 11.7, 0], [0, 0, 7.73]], "electronic_permittivity_tensor": [[4.85, 0, 0], [0, 4.85, 0], [0, 0, 4.19]], "born_charges_e": [{"site": "Y", "mean": 3.93, "tensor": [[4.21, 0, 0], [0, 4.21, 0], [0, 0, 3.36]]}, {"site": "Cu", "mean": 0.42, "tensor": [[-0.04, 0, 0], [0, -0.04, 0], [0, 0, 1.35]]}, {"site": "O", "mean": -2.17, "tensor": [[-2.08, 0, 0], [0, -2.08, 0], [0, 0, -2.35]]}], "infrared_active_frequencies_cm-1": [127, 250, 328, 621], "permittivity_that_each_adds": [1.0, 0.7, 3.54, 0.48], "other_optical_frequencies_cm-1": [372, 679], "highest_polar_longitudinal_frequency_cm-1": 725}, "structure": {"cell": {"a": 3.533, "c": 17.001}, "sites": [["Y", "3a", 0, 0, 0], ["Cu", "3b", 0, 0, 0.5], ["O", "6c", 0, 0, 0.3936]], "relaxed_in": "r²SCAN", "starting_structure": "a calculated one from the Materials Project"}, "ground_state": {"method": "r²SCAN", "program": "dft", "energy_above_hull_meV_per_atom": 21, "magnetic_order": "none"}, "notes_on_the_results": {"notes": ["Of the 5.71 that the ions add to the mean permittivity, 3.54 comes from the vibration at 328 cm⁻¹ (kinetic energy 81% O and 17% Y), 1.00 from that at 127 cm⁻¹ (63% Cu and 35% Y) and 0.70 from that at 250 cm⁻¹ (51% Y and 39% Cu). The polar vibrations' mean frequency, weighted by what each adds and taken over inverse squares, is 231 cm⁻¹.", "The lowest optical vibration's kinetic energy is 63% Cu and 35% Y, and the highest one's 100% O.", "The structure's symmetry forbids piezoelectricity."]}, "run_times": {"this_property": ["r²SCAN DFPT Γ-point phonons, permittivity and Born charges with their ground state (4 atoms, 256 k-points, 256-point k-mesh for the field's response in a reduced basis): 2.7 min on 4 vCPUs (Intel Xeon)."]}}